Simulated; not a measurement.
{"formula": "Cd4ZnO5", "space_group": "R3m", "property": "orbital make-up of the electronic states", "method": {"name": "r²SCAN, with Löwdin's projections of the states", "program": "our DFT code", "known_error": "In our tests on 61 crystals, our DFT code and VASP agreed within 0.05 eV on a centre and 1 point on a share nine times in ten, but another choice of orbitals often changes a share by 10 to 60% of itself, and typically moves a centre by 0.1 eV, or by 0.3 for an early metal's d and 0.7 for a metal's p."}, "notes": ["Our DFT code projects the states on free atoms' orbitals, made orthogonal by Löwdin's method, and our own script averages over energy, so counts and shares are approximate.", "A shell's centre is the mean energy of the middle 80% of its filled states, over all its element's atoms, and its marks are the means around their 10% and 90% points. Its count includes its share of the bonds, so a formally empty shell has one too.", "What a shell has below the lowest energy that is counted, as in the 2s bands of N, O and F, is left out, so its count can be short.", "In our tests against measurement (in arXiv:1505.05245 and arXiv:2007.11150), r²SCAN put the d states of Zn and Cd 1.6 to 3.2 eV too high.", "Energies are from the valence-band top, and states are counted down to −12 eV, or −17 for Cd 4d and Zn 3d. A shell may have gaps between its marks, so its centre is a mean and needn't be a level. Weight in a distant band can pull a mark far out, and the centre too.", "The shares of the highest filled and the lowest empty state are means over any states that are degenerate with them. Those within 0.3 eV can differ, since a flatter band nearby can outweigh that state.", "The remaining notes are on the crystal's structure and ground state.", "The gap of an oxide of Zn, Cd, In or tetravalent Sn in r²SCAN is often half the real one."], "caution": "Some of these results are doubtful; see the notes after them.", "structure": {"cell": {"a": 3.489, "c": 43.648}, "sites": [["Cd", "3a", 0, 0, 0], ["Cd", "3a", 0, 0, 0.1951], ["Cd", "3a", 0, 0, 0.4025], ["Cd", "3a", 0, 0, 0.5975], ["Zn", "3a", 0, 0, 0.7985], ["O", "3a", 0, 0, 0.0499], ["O", "3a", 0, 0, 0.245], ["O", "3a", 0, 0, 0.4529], ["O", "3a", 0, 0, 0.6475], ["O", "3a", 0, 0, 0.8428]], "relaxed_in": "r²SCAN", "starting_structure": "a calculated one from the Alexandria database"}, "values": {"filled_shells": {"Cd 4d": {"electrons_per_atom": 9.9, "centre_eV": -6.6, "lower_mark_eV": -7.2, "upper_mark_eV": -4.9}, "Zn 3d": {"electrons_per_atom": 9.9, "centre_eV": -4.73, "lower_mark_eV": -5.3, "upper_mark_eV": -2.8}, "O 2p": {"electrons_per_atom": 5.3, "centre_eV": -2.17, "lower_mark_eV": -5.8, "upper_mark_eV": -0.6}}, "shares_within_0.3_eV_of_the_valence_band_top_percent": {"O 2p": 84, "Cd 4d": 12, "Zn 3d": 3, "the rest": 2}, "shares_within_0.3_eV_of_the_conduction_band_bottom_percent": {"O 2p": 26, "Cd 4d": 3, "Zn 3d": 1, "the rest": 71}, "shares_of_the_highest_filled_state_percent": {"O 2p": 85, "Cd 4d": 12, "Zn 3d": 2, "the rest": 1}, "shares_of_the_lowest_empty_state_percent": {"O 2p": 7, "Cd 4d": 1, "the rest": 91}}, "ground_state": {"method": "r²SCAN", "program": "our DFT code", "energy_above_hull_meV_per_atom": 110, "magnetic_order": "none"}, "notes_on_the_results": {"notes": ["The rest of the states lies in shells that aren't named, such as most elements' outer s, or in no orbital, as between the atoms. At the conduction-band bottom it is so large that the named shells are a poor description. Most metals' empty p shells aren't projected on, so their neighbours' counts and shares take in part of that weight."]}, "run_times": {"this_property": ["Our DFT code, r²SCAN single point with density of states (10 atoms, 10×10×10 k-mesh, 18×18×18 k-mesh for the density of states): 54 s on 16 vCPUs (AMD EPYC)."]}}